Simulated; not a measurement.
{"formula": "YSc2Zn6", "space_group": "P6/mmm", "property": "relaxed structure and formation energy", "method": {"name": "r²SCAN", "program": "dft", "known_error": "On alloys and other crystals with few anions or none in our tests, it missed measured formation enthalpies by 0.05 eV per atom and volumes by 1.5% on average. Its competing phases and elements may have used any of our builds. Put on one zero, their energies agreed within 0.13 meV per atom in nine of ten, but about one magnetic run in fifty ended in another state."}, "notes": ["A learned potential took the relaxation's first steps, and DFT finished it. No distortion of lower symmetry was looked for, except any that an order of spins or orbitals brings, so the crystal may be unstable against one.", "The hull is built from a list of measured and predicted phases of these elements, in the same method. Most of those were relaxed by a learned potential and then loosely by DFT, which in a few left the potential's cell as it was.", "In our tests the cohesive energies of 22 transition metals missed by 0.4 eV per atom on average, and a compound carries its elements' errors in proportion.", "The states at the Fermi level are averaged over about 0.1 eV.", "The formation energy is relative to hcp Y (ferromagnetic in r²SCAN, unlike the real metal; the moments lower that metal by about 40 meV per Y atom), hcp Sc (ferromagnetic in r²SCAN, unlike the real metal; the moments lower that metal by about 40 meV per Sc atom) and hcp Zn.", "Our list of phases has no other structure of this formula, so none was compared."], "structure": {"cell": {"a": 7.527, "c": 3.316}, "sites": [["Y", "1a", 0, 0, 0], ["Sc", "2c", "1/3", "2/3", 0], ["Zn", "6k", 0.3379, 0, 0.5]], "relaxed_in": "r²SCAN", "before_relaxation": {"source": "a calculated one from the Alexandria database", "space_group": "P6/mmm", "cell": {"a": 7.629, "c": 3.306}, "sites": [["Y", "1a", 0, 0, 0], ["Sc", "2c", "1/3", "2/3", 0], ["Zn", "6k", 0.3378, 0, 0.5]]}}, "values": {"formation_energy_eV_per_atom": -0.399, "energy_above_hull_meV_per_atom": 29, "cohesive_energy_eV_per_atom": 2.73, "band_gap_eV": 0.0, "states_at_fermi_level_per_eV_per_atom": 0.57, "unenhanced_sommerfeld_coefficient_mJ_per_K2_per_mol_of_atoms": 1.34, "density_g_per_cm3": 5.83, "volume_Å3_per_atom": 18.08, "magnetic_order": "none", "dimensions_of_bonding": 3, "is_polar": false, "nearest_neighbours_Å": {"Zn–Zn": 2.44, "Sc–Zn": 2.99, "Y–Zn": 3.04}, "neighbours": {"Y": "12 Zn at 3.04 Å and 2 Y at 3.32 Å", "Sc": "12 Zn at 2.99 Å and 2 Sc at 3.32 Å", "Zn": "3 Zn (1 at 2.44 and 2 at 2.54 Å), 4 Sc at 2.99 Å and 2 Y at 3.04 Å"}, "lowest_mixture_of_other_formulas": [{"formula": "YScZn4", "space_group": "P6/mmm", "share_of_atoms": 0.667, "formation_energy_eV_per_atom": -0.439, "structure_is_by_analogy": true}, {"formula": "ScZn2", "space_group": "P6/mmm", "share_of_atoms": 0.333, "formation_energy_eV_per_atom": -0.407, "structure_is_by_analogy": true}], "energy_above_that_mixture_meV_per_atom": 29}, "notes_on_the_results": {"notes": ["No lower state came from starting with parallel or opposed spins."]}, "run_times": {"relaxation_and_ground_state": ["The learned potential PET-MAD, first guess at the structure, which DFT may not use (9 atoms): 10 s on 4 vCPUs (AMD EPYC).", "r²SCAN single point, 11 runs: from 7 s (9 atoms, 275 k-points, light settings) to 36 s (18 atoms, 150 k-points, spin-polarised, light settings) on 4 vCPUs (AMD EPYC), summing to 3.1 min.", "r²SCAN single point (18 atoms, 198 k-points, spin-polarised, light settings): 24 s on 16 vCPUs (AMD EPYC).", "r²SCAN relaxation (9 atoms, 275 k-points, 4 steps): 13 s on 4 vCPUs (AMD EPYC).", "r²SCAN relaxation (9 atoms, 735 k-points, 4 steps): 9 s on 16 vCPUs (AMD EPYC).", "r²SCAN single point with band energies (9 atoms, 324 k-points, bands at 144 k-points): 11 s on 16 vCPUs (AMD EPYC).", "Together these used 26 vCPU-minutes."]}}